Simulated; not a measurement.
{"formula": "MoCoP", "space_group": "Pnma", "property": "magnetocrystalline anisotropy and orbital moments", "method": {"name": "r²SCAN with spin–orbit coupling, in the projected form, by second variation, summed by tetrahedra, without the spins' canting", "program": "dft", "known_error": "On 20 ferromagnetic metals in our tests, given their measured structures and orders, it had the measured easy direction for 16 and the anisotropy constant within a factor of two for 10, but another order can reverse its sign. r²SCAN has no unique form for spins that can tilt. On 60 random magnets with small cells, in the DFT code but with smearing, older PAW data and coarser k-meshes, the spin–orbit part in its multicollinear form, which we trust less, differed from the projected form's by a median of 21%, and had the other sign for 6."}, "notes": ["The anisotropy is for 0 K, and includes the dipolar energy. We haven't tested the orbital moments against measurements."], "caution": "The crystal's structure or ground state is in some doubt; see the notes after the results.", "values": {"anisotropy_constant_MJ_per_m3": 0.1, "anisotropy_energy_meV_per_magnetic_atom": 0.023, "easy_axis": "b", "hard_axis": "a", "direction_is_clear_of_the_k_point_error": true, "orbital_moments_μB": {"spins along b": {"Mo": 0.008, "Co": 0.01}, "spins along c": {"Mo": 0.002, "Co": 0.016}}}, "structure": {"cell": {"a": 5.79, "b": 3.71, "c": 6.676}, "sites": [["Mo", "4c", 0.0315, 0.25, 0.1694], ["Co", "4c", 0.1396, 0.25, 0.5668], ["P", "4c", 0.2674, 0.25, 0.8808]], "relaxed_in": "r²SCAN", "starting_structure": "a calculated one from the Materials Project"}, "ground_state": {"method": "r²SCAN", "program": "dft", "energy_above_hull_meV_per_atom": 0, "magnetic_order": "ferromagnetic", "kind_of_order_is_decided_in_this_method": false}, "notes_on_the_results": {"notes": ["Spin–orbit coupling is added to the collinear state by second variation. In r²SCAN the spin moments within atomic spheres are Mo −0.17, Co 0.42 μB.", "The easiest direction is b. Spins along c cost 0.0235 meV per magnetic atom more, and along a, the hardest, 0.0350. The barrier between the first two is K = 0.105 MJ/m³, to within about 0.022 from the k-points and how they are summed.", "In meV per magnetic atom, the energy along c less that along b is made of +0.0192 from spin–orbit coupling in second variation with smearing, +0.0034 from removing the smearing and +0.0009 from the dipolar fields between the atoms (without a sample's shape). Half the change in each element's spin–orbit energy is Mo +0.0438, Co −0.0233, P −0.0016. That splits what two elements cause together equally between them, and would add up to the first part if second order were exact.", "Orbital moments are means over a site's atoms, projected on orthogonalised (Löwdin) atomic orbitals, in second variation, and positive where parallel to the atom's spin.", "The dipolar part is summed over the spin density of the run without spin–orbit coupling. It leaves out each atom's field on itself, taking an atom to be all the points that lie nearest to it. With touching spheres as the atoms, it would be +0.0010 meV per magnetic atom, in place of +0.0009.", "In its projected form, r²SCAN sees the spin density only along the direction that is being tested, so a tilt of the spins away from that direction has no exchange field. Symmetry lets the spins cant when they lie along some of these directions. The projected form leaves out the energy of that canting, which can exceed the whole anisotropy, and reverse its sign.", "The finest k-mesh has 2,800 points. The directions' energies are summed on it by tetrahedra, which have no smearing but converge more slowly with the k-mesh. The density, the spin and orbital moments and the elements' shares have a Gaussian smearing of 0.1 eV. The PAW data and the cutoff, of 561 eV, are the defaults of the DFT code.", "The remaining notes are on the crystal's structure and ground state.", "The magnetic order is undecided, since the lowest states are too close to rank with confidence. DFT often gives a metal weak moments that the real one lacks, so this one's may not be real."]}, "run_times": {"this_property": ["r²SCAN single point (12 atoms, 350 k-points, spin-polarised): 75 s on 4 vCPUs (Intel Xeon).", "NumPy and SciPy, dipolar sum over the spin density: 11 s on 4 vCPUs (Intel Xeon).", "r²SCAN single point with force-theorem magnetic anisotropy, continued from the converged state (12 atoms, 350 k-points, 2,800-point k-mesh for the non-self-consistent bands, spin-polarised): 15 min on 4 vCPUs (Intel Xeon).", "Together these used 68 vCPU-minutes."]}}